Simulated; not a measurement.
{"step": "Rh(acac)(cod)* + O* → Rh(cyclo[CCH2CH2CHCHCH2CH2CH])(acac)* + OH*", "abbreviations": {"acac": "acetylacetonate, C5H7O2", "cod": "1,5-cyclooctadiene, C8H12"}, "face": "Rh(100)", "about": "Part of a network of reactions for the thermal atomic layer deposition of Rh on itself. The slab was cut from the crystal at rev-vdW-DF2's lattice (a = 3.811 Å), and is 7.6 Å thick, with its lowest 60% of atoms held. In rev-vdW-DF2 its surface energy is 14% above that of the lowest face that was tried, (111). In rev-vdW-DF2's tests of this slab with Cl, CO and an adatom, a finer k-mesh than the energies' moved an energy of adsorption by up to 0.01 eV (0.6%), a wider cell (where the site was the same) by 0.007 eV (0.4%), and more held layers by 0.02 eV (1.1%), where the percentages are of those energies' mean size.", "method": "Plane-wave PAW DFT in our DFT code. rev-vdW-DF2 made the structures and vibrations, from starts that learned potentials proposed, and r²SCAN+rVV10, optB88-vdW and RPBE are single points on those structures. optB88-vdW is close kin to rev-vdW-DF2, so their agreement shows little, and RPBE has no dispersion, so it binds large fragments too weakly. A star marks what is adsorbed. Each fragment is alone in its cell on a clean face, where a film that grows is crowded and rough. Energies are electronic, with no zero-point energy unless they say so. The slab is Rh125, with its lowest 75 atoms held, in a cell of 1.82 nm² by 27.5 Å, with a dipole correction. Its k-mesh is 2×2 shifted for structures and 3×3 shifted for energies, which are extrapolated from a Gaussian smearing of 0.2 eV. Each energy had a search for lower electronic states. rev-vdW-DF2's also tested for a magnet, and the other methods have spin only where it found one. Wavenumbers are with the slab held still, so by the reduced mass the stretch of a bond to one of its atoms is too low, by up to about half where that atom is much the lighter. Reactants and products are each at their lowest found, and apart, from runs that aren't among those timed here. For a metal complex that any cycle doses, a whole silane, H2, O2, O3 and N2O, that is only among the forms in which it lands from the gas. Atoms count as bonded within 1.22 times the sum of their covalent radii plus 0.1 Å, and hollows of different stacking aren't told apart.", "search": "The learned potential PET-MAD began 18 scans and 40 guesses with the bonds half made, and refined the lowest, which it also tried at 24 other places. Another learned potential climbed from 32 copies of the lowest tops. DFT tried 1 of the lowest paths, and a lower one may exist. Moves between sites and conformers are taken to be faster than the step. One calculator jumped between all these structures, which is the likely cause of any warning on its trajectory's energy.", "known_errors": ["Against 15 barriers of small molecules on Ru, Rh, Ir and NiAl, derived from measurements (three are those of functionals that match molecular beams, one of them RPBE), the mean absolute error was 0.41 eV (46% of the mean size) in rev-vdW-DF2, 0.50 (55%) in r²SCAN+rVV10, 0.35 (39%) in optB88-vdW and 0.16 (18%) in RPBE. On average rev-vdW-DF2 put the 7 from the gas 0.56 eV (77%) too low, the 5 splittings on the surface 0.29 eV (31%) too low and the 3 recombinations 0.28 eV (22%) too high. In rev-vdW-DF2, 29 differences between them of over 0.2 eV (0.87 on average) were 58% off, and 86% had the right sign. So rev-vdW-DF2 missed our pass mark (0.2 eV and 25%, with differences under 50% off and 85% right in sign). RPBE met it. Trends between faces are barely tested. No measured case had a halogen, a precursor or a large ligand, or was on Mo or a silicide.", "In all 26 whole reactions that were checked against tabulated enthalpies (of metal halides, carbonyls and RuO₄), all four methods put the way from the gaseous precursor to the film too far uphill, by a mean 1.6 to 1.9 eV a molecule (47% to 57% of the mean size). Their spread doesn't show this error, and how it's shared among the steps is unknown.", "A random 162 steps were searched again on PET-MAD alone, about three times as hard and from another seed. In rev-vdW-DF2 its top was over 0.1 eV lower (about 14% of a typical barrier) in 24, and that much higher in 11. Only 10 of the lower ones were converged saddles that lead to the products, and those were at most 0.5 eV lower.", "As a test of the program alone, VASP made r²SCAN+rVV10 single points on the same structures for 1099 steps of smaller fragments without spin. Its barriers differed from our DFT code's by a mean 0.004 eV (0.6% of their mean size), and by at most 0.03."], "outcome": "The top is a saddle that was converged on DFT's forces, with a negative curvature along its mode. DFT relaxations from its two sides gave the structures before and after it. Those could stop at 0.05 eV/Å, so either may be a shelf and no true minimum.", "top_above_the_reactants_eV": {"rev-vdW-DF2": 0.46, "r²SCAN+rVV10": 0.54, "optB88-vdW": 0.51, "RPBE": 0.56, "range": "0.10 eV, 19% of their mean size (0.08 eV without RPBE)"}, "reaction_energy_eV": {"rev-vdW-DF2": -0.68, "r²SCAN+rVV10": -0.75, "optB88-vdW": -0.62, "RPBE": -0.53, "range": "0.22 eV, 34% of their mean size (0.13 eV without RPBE)", "signs": "agree"}, "rates": {"about": "By transition-state theory, at kT/h over the highest in free energy of the top and the two sides, with no tunnelling, diffusion or count of equivalent paths. Where two fragments meet, a constant is per site, and is to be multiplied by both coverages. The adsorbate's atoms vibrate harmonically on a rigid slab, with imaginary modes and those under 50 cm⁻¹ raised to that, which understates the entropy of what is loosely bound.", "°C": [200, 300, 400], "forward": {"rev-vdW-DF2_zero_point_change_to_the_top_eV": -0.13, "rev-vdW-DF2_prefactor_over_the_top_at_300_°C_per_s": "1.3e+12", "log10_rate_constant_per_s": {"rev-vdW-DF2": [8.5, 9.2, 9.6], "r²SCAN+rVV10": [7.7, 8.5, 9.1], "optB88-vdW": [8.0, 8.8, 9.3], "RPBE": [7.4, 8.3, 8.9], "range": [1.1, 0.9, 0.7], "range_without_RPBE": [0.8, 0.7, 0.5]}}, "backward": {"rev-vdW-DF2_zero_point_change_to_the_top_eV": -0.09, "rev-vdW-DF2_prefactor_over_the_top_at_300_°C_per_s": "4.4e+12", "log10_rate_constant_per_s": {"rev-vdW-DF2": [1.5, 3.4, 4.8], "r²SCAN+rVV10": [-0.1, 2.2, 3.7], "optB88-vdW": [1.6, 3.5, 4.9], "RPBE": [2.0, 3.8, 5.2], "range": [2.1, 1.6, 1.5], "range_without_RPBE": [1.7, 1.3, 1.2]}}}, "in_rev-vdW-DF2": {"apart": {"Rh(acac)(cod)*": "Rh to 4 Rh; C to 1 Rh (×3); O to 1 Rh (×2); C to 2 Rh; H to 1 Rh", "O*": "O to 4 Rh", "Rh(cyclo[CCH2CH2CHCHCH2CH2CH])(acac)*": "Rh to 4 Rh; C to 1 Rh (×4); O to 1 Rh (×2); C to 2 Rh; H to 1 Rh", "OH*": "O to 2 Rh"}, "along_the_path": {"before": {"eV_against_the_top_on_the_structures_mesh": -0.38, "parting_C18–H19_Å": 1.13, "forming_H19–O36_Å": 2.35, "bonded": "Rh to 4 Rh; C to 1 Rh (×3); O to 1 Rh (×2); C to 2 Rh; H to 1 Rh; O to 2 Rh"}, "top": {"eV_against_the_top_on_the_structures_mesh": 0.0, "parting_C18–H19_Å": 1.35, "forming_H19–O36_Å": 1.41, "bonded": "Rh to 4 Rh; C to 1 Rh (×3); O to 1 Rh (×2); C to 2 Rh; O to 2 Rh"}, "after": {"eV_against_the_top_on_the_structures_mesh": -0.92, "parting_C18–H19_Å": 2.38, "forming_H19–O36_Å": 0.98, "bonded": "Rh to 4 Rh; C to 1 Rh (×3); O to 1 Rh (×2); C to 2 Rh; O to 2 Rh"}}, "at_the_top": {"bonds_to_the_slab_Å": {"Rh1–Rh(s)": [2.73, 2.84, 2.87, 3.05], "C6–Rh(s)": [2.18], "O7–Rh(s)": [2.05], "C8–Rh(s)": [2.33, 2.47], "C10–Rh(s)": [2.13], "O15–Rh(s)": [2.06], "C18–Rh(s)": [2.14], "O36–Rh(s)": [1.96, 1.98]}, "own_bonds_Å": {"C2–C6": 1.51, "Rh1–O7": 2.16, "C6–O7": 1.37, "C6–C8": 1.45, "C8–C10": 1.46, "C10–C11": 1.51, "Rh1–O15": 2.29, "C10–O15": 1.35, "Rh1–C16": 2.11, "Rh1–C18": 2.21, "C16–C18": 1.43, "C18–H19": 1.35, "C18–C20": 1.52, "C20–C23": 1.54, "Rh1–C26": 2.13, "C23–C26": 1.51, "Rh1–C28": 2.15, "C26–C28": 1.42, "C28–C30": 1.52, "C16–C33": 1.51, "C30–C33": 1.54}, "bader_charge_e": -1.01, "bader_charges_e": {"Rh1": 0.57, "C2": 0.03, "C6": 0.49, "O7": -1.0, "C8": -0.11, "C10": 0.52, "C11": 0.03, "O15": -1.01, "C16": -0.05, "C18": -0.28, "C20": 0.04, "C23": 0.04, "C26": -0.08, "C28": -0.09, "C30": 0.06, "C33": 0.05, "O36": -0.82}, "work_function_eV": {"clean": 5.37, "with_it": 4.3}, "d_band_centre_of_the_bonded_atoms_when_clean_eV": -1.69, "largest_move_of_a_slab_atom_Å": 0.14, "wavenumbers_cm-1": "1263i 54 68 73 88 113 122 139 152 159 163 176 206 213 224 229 236 245 251 275 280 314 322 351 355 369 377 393 410 456 469 482 489 512 521 559 584 626 668 681 772 789 794 814 826 831 855 859 875 897 942 947 960 976 983 991 993 995 998 1041 1068 1072 1110 1137 1150 1159 1179 1197 1200 1205 1231 1266 1279 1284 1308 1312 1338 1341 1344 1380 1384 1390 1402 1404 1412 1414 1415 1419 1429 1453 2799 2802 2893 2896 2901 2904 2938 2947 2949 2949 2958 2982 2989 2999 3017 3023 3038 3058", "structure_Å": "Rh1 0.00 0.00 2.17; C2 -3.46 -2.58 2.97; H3 -3.08 -3.54 2.59; H4 -4.56 -2.60 2.96; H5 -3.11 -2.45 4.01; C6 -2.93 -1.44 2.12; O7 -1.56 -1.49 2.03; C8 -3.68 -0.21 2.07; H9 -4.69 -0.29 2.48; C10 -3.15 1.16 2.08; C11 -3.86 2.18 2.95; H12 -3.62 3.20 2.62; H13 -3.52 2.07 4.00; H14 -4.96 2.05 2.92; O15 -1.82 1.38 2.01; C16 0.76 1.78 3.01; H17 0.21 2.59 2.52; C18 1.84 1.22 2.25; H19 2.35 2.30 1.61; C20 2.99 0.50 2.95; H21 3.19 1.01 3.91; H22 3.91 0.62 2.35; C23 2.71 -1.00 3.15; H24 3.13 -1.55 2.28; H25 3.26 -1.38 4.03; C26 1.24 -1.34 3.26; H27 0.98 -2.36 2.93; C28 0.36 -0.71 4.17; H29 -0.54 -1.27 4.46; C30 0.81 0.38 5.13; H31 1.86 0.21 5.40; H32 0.23 0.31 6.06; C33 0.63 1.77 4.51; H34 1.32 2.51 4.95; H35 -0.39 2.14 4.74; O36 2.86 3.61 1.46; Rh(s) 1.56 -1.50 0.03; Rh(s) 1.59 1.16 0.12; Rh(s) -1.13 -1.53 0.02; Rh(s) -1.16 1.29 0.06; Rh(s) -3.83 -1.50 0.14; Rh(s) -3.87 1.24 0.07; Rh(s) 1.48 3.95 0.08; Rh(s) 4.26 3.88 0.12"}}, "notes": ["Whatever has over nine atoms other than H is in a wider cell than the rest. Each energy is taken against its own cell's clean slab."], "run_times": ["a search for a fragment's poses with the learned potential PET-MAD (160 atoms): 2,847 s on 16 vCPUs (AMD EPYC).", "a search for a step's saddles with the learned potential PET-MAD (161 atoms): 2,935 s on 16 vCPUs (Intel Xeon).", "rev-vdW-DF2 search for a saddle and its ends in our DFT code, with the learned potential PET-MAD choosing the steps (161 atoms): 3,676 s on 16 vCPUs (Intel Xeon).", "rev-vdW-DF2 relaxation of a slab in our DFT code (125 atoms): 209 s on 16 vCPUs (Intel Xeon).", "a run of our DFT code that needed more memory, 2 runs (125 to 161 atoms): 246 to 1,071 s each on 16 vCPUs (AMD EPYC, Intel Xeon).", "rev-vdW-DF2 single point on a slab in our DFT code, with a search for lower electronic states, 2 runs (125 to 161 atoms): 561 to 957 s each on 32 vCPUs (AMD EPYC, Intel Xeon).", "r²SCAN+rVV10 single point on a slab in our DFT code, with a search for lower electronic states, 2 runs (125 to 161 atoms): 551 to 802 s each on 16 vCPUs (Intel Xeon).", "optB88-vdW single point on a slab in our DFT code, with a search for lower electronic states, 2 runs (125 to 161 atoms): 224 to 230 s each on 16 vCPUs (AMD EPYC).", "RPBE single point on a slab in our DFT code, with a search for lower electronic states, 2 runs (125 to 161 atoms): 101 to 180 s each on 16 vCPUs (AMD EPYC).", "rev-vdW-DF2 single point on a slab in our DFT code, with a search for lower electronic states (125 atoms): 273 s on 16 vCPUs (Intel Xeon).", "searches for saddles and their ends with a learned potential, and not DFT (161 atoms): 11 s on one shared H100.", "rev-vdW-DF2 force constants of an adsorbate by finite differences in our DFT code, 6 runs (161 atoms): 2,086 to 6,169 s each on 16 vCPUs (AMD EPYC, Intel Xeon)."]}